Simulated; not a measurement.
{"material": "amorphous SiO₂/largely crystalline HfO₂ with an oxide layer of Hg, at 3.6×10¹⁴ cations/cm²", "family": "thinner and thicker dipole layers between amorphous silica and largely crystalline hafnia", "design": {"dopant": "Hg", "codopant": null, "share": 50, "cations": 4}, "added_cations_1e14_per_cm2": {"Hg": 3.63}, "method": "Learned potentials made this structure. NEP89 quenched the two films, and PET-MAD relaxed them, and then, with every mass set to 25 u, melted the middle of the stack at 5000 K, held it at 3200 K for 4.5 ps, cooled it to 1400 K in 9 ps and then to 100 K, and relaxed it. r²SCAN at 500 eV (PAW, Γ point, dipole correction) then relaxed it for up to 12 steps, towards 0.12 eV/Å. Atoms tagged 0 stayed where the potentials put them, and those tagged 2 moved as one body. The undoped stacks' and crystalline oxides' values were calculated beforehand in the DFT code, with the same PAW files. A threshold shift is the vacuum step of a blank, which is the same stack with a layer of HfO₂, less this stack's. The blank's layer has as many cations as this one. What HSE06 adds to the blank is taken from a blank with eight. No cell was tested for whether bonds still join the silica to the hafnia.", "check_against_measurements": "At this dose the method failed its check. With La, Al and Y, mean shifts from the blank were 0.165 V off, where predicting no shift gives 0.166, though the three came out in the measured order. From the stack with no layer, which wasn't the check's zero, they were 0.05 V off. The measured values were interpolated or scaled from other doses, and the other elements and quantities are unchecked at this one. No measured shift was compared for Hg.", "limits": "There is no silicon channel, gate metal or fixed charge, and the layer was put at the interface by hand. The potentials have no explicit long-range electrostatics. PET-MAD's energies favour large dipoles more than r²SCAN's do, so it probably exaggerates differences between layers. The slab's free faces can set its gap. The melt's height is fixed by an assumed volume for each oxide, which the added thickness mostly repeats.", "note": "This is one small glass. Its step scatters from glass to glass by 0.6 to 1.2 V, depending on the layer, so only the mean of many is a prediction. A state's shares are as the DFT code divides it among the atoms, and another division would give other shares.", "zero_of_the_shifts": "The blank only adds HfO₂ to HfO₂, which should shift nothing, yet its vacuum step lies 0.21 ± 0.05 V from that of the stack with no layer, for an unknown cause. So the zero of these shifts is unsure by about that much, and those from the blank were mostly more negative than the measured ones.", "threshold_shift_of_all_cells_V": {"mean": -0.625, "standard_error": 0.087, "cells": 96, "mean_from_the_stack_with_no_layer": -0.365}, "r2SCAN": {"vacuum_step_hafnia_less_silica_eV": -1.059, "slab_gap_eV": 3.095, "highest_filled_state_shares": {"Si": 0.01, "O": 0.56, "Hf": 0.02, "Hg": 0.41}, "lowest_empty_state_shares": {"Si": 0.02, "O": 0.39, "Hf": 0.03, "Hg": 0.56}, "threshold_shift_V": -0.275, "largest_force_left_eV_per_angstrom": 0.051, "dopants": {"Hg": {"effective_coordination_number": 2.86, "oxygen_bond_angstrom": 2.281, "share_of_its_oxygens_on_Si": 0.71, "share_of_its_oxygens_on_Hf": 0.29}}, "Si_O_Si_bridges": 40, "oxygens_on_one_Si": 16, "O_O_bonds": 1}, "structure_from_the_learned_potentials": {"cell_angstrom": [10.5, 10.5, 28.0], "elements": "Si O O Si Si O O O O Si O O O Si O Si O Si O O O O Si O Si Si Si Si O O Si O O O Si Si Si Si O O O O Si O O O Si O O O O O O O O Si O O O O O O O O O Si O Si O Si O Si O O O Hf O O Hf O Hf Hf Hf O O Hf Hf O Hf O O O Hf O Hf O O O O O Hf Hf O O Hf O Hf O O O O O O Hf Hf O O Hf O O O O O Hf O Hf O O O Hf O Hf O O O Hf Hf O O Hf O O O O Hg Hg O O O Hg Hg O", "tags": "01111010111010101101110001110011001101001000010100111111110111100010000121221121212121122221121111212221221111211112212212112222221221121211212111111111", "positions_angstrom": [[6.169, 8.598, 8.508], [1.06, 9.749, 11.617], [9.824, 3.114, 9.842], [10.114, 9.822, 10.875], [3.4, 6.406, 15.652], [3.147, 6.063, 6.749], [5.083, 6.24, 11.156], [7.966, 6.501, 6.005], [5.148, 8.253, 9.721], [8.152, 7.942, 12.126], [1.797, 1.111, 14.265], [3.481, 0.656, 8.168], [4.393, 6.301, 14.421], [1.668, 5.991, 7.439], [6.708, 3.886, 10.609], [1.436, 3.488, 6.14], [2.344, 8.865, 13.822], [1.829, 8.472, 12.351], [7.749, 8.847, 8.699], [2.303, 3.582, 13.943], [4.949, 1.311, 10.19], [6.405, 4.541, 12.829], [9.06, 3.06, 6.485], [9.16, 4.525, 7.13], [2.323, 1.757, 8.356], [10.088, 3.431, 11.425], [5.531, 4.746, 11.419], [7.183, 3.253, 12.074], [2.502, 4.258, 5.126], [5.231, 5.897, 5.349], [8.836, 7.868, 9.362], [0.71, 2.504, 12.114], [0.892, 1.212, 8.878], [1.892, 6.64, 8.919], [4.072, 7.265, 10.417], [1.982, 2.236, 13.117], [6.396, 6.218, 6.492], [10.26, 6.018, 12.853], [6.425, 4.864, 7.43], [9.197, 1.808, 7.519], [10.392, 5.142, 14.193], [5.918, 7.503, 7.348], [6.14, 3.351, 6.853], [2.119, 2.193, 6.804], [5.834, 2.175, 7.922], [2.855, 2.742, 9.528], [3.899, 4.96, 5.776], [3.106, 8.075, 11.406], [10.445, 3.09, 5.545], [4.702, 3.563, 6.104], [0.834, 7.198, 12.513], [3.121, 1.676, 12.075], [8.744, 3.075, 12.273], [10.343, 5.018, 11.566], [3.212, 6.239, 9.405], [3.819, 2.359, 10.794], [4.237, 3.817, 11.333], [9.389, 0.611, 10.151], [7.493, 2.953, 5.97], [6.705, 8.495, 12.6], [8.089, 7.257, 10.653], [10.176, 8.676, 9.726], [3.869, 2.66, 17.93], [9.209, 6.753, 8.336], [0.376, 6.528, 6.518], [5.028, 0.92, 8.587], [9.039, 9.324, 12.005], [9.854, 1.72, 9.001], [5.696, 10.062, 8.087], [9.309, 6.097, 6.888], [1.32, 4.409, 7.499], [7.666, 7.828, 16.191], [7.333, 10.12, 21.056], [5.463, 9.065, 19.184], [2.079, 2.385, 22.821], [5.583, 3.756, 21.346], [9.167, 7.803, 15.611], [0.726, 2.953, 16.6], [3.835, 6.34, 22.449], [2.288, 9.087, 19.259], [2.083, 3.755, 21.348], [2.705, 10.211, 15.259], [9.082, 9.006, 21.349], [4.616, 10.479, 14.516], [5.586, 5.194, 22.872], [7.294, 2.748, 18.676], [0.458, 7.518, 16.21], [7.332, 7.594, 20.864], [0.335, 6.341, 22.449], [0.33, 7.593, 20.864], [9.083, 7.636, 22.822], [5.705, 3.84, 19.317], [0.433, 9.861, 18.445], [5.585, 10.445, 22.871], [0.46, 6.03, 19.038], [1.079, 9.488, 16.465], [9.024, 9.342, 19.265], [7.4, 4.411, 17.543], [2.08, 7.635, 22.824], [1.73, 1.025, 18.853], [2.082, 9.005, 21.35], [7.335, 6.341, 22.448], [3.828, 7.593, 20.865], [0.242, 7.824, 18.156], [0.333, 1.092, 22.446], [0.333, 10.119, 21.058], [0.372, 2.497, 18.459], [1.862, 6.5, 15.125], [0.384, 5.596, 17.071], [2.542, 6.317, 18.906], [0.329, 2.343, 20.862], [6.718, 6.849, 15.377], [1.819, 3.96, 19.22], [1.27, 4.422, 15.45], [3.729, 0.933, 18.71], [9.083, 10.444, 22.872], [3.826, 2.343, 20.863], [7.187, 5.855, 18.879], [0.335, 4.87, 21.059], [2.084, 10.444, 22.873], [3.58, 7.712, 16.614], [5.58, 2.386, 22.817], [9.739, 0.923, 17.999], [3.807, 7.855, 18.625], [2.086, 5.193, 22.874], [3.833, 1.092, 22.447], [9.08, 2.386, 22.818], [3.833, 4.87, 21.059], [5.581, 7.636, 22.82], [9.083, 3.757, 21.346], [9.058, 5.914, 19.467], [7.334, 1.093, 22.445], [3.832, 10.119, 21.059], [6.445, 1.006, 18.304], [7.213, 9.404, 16.378], [5.582, 9.007, 21.348], [3.734, 4.595, 18.513], [7.328, 2.345, 20.862], [5.106, 6.22, 18.622], [7.249, 9.651, 18.366], [9.084, 5.195, 22.872], [3.286, 4.986, 16.52], [7.334, 4.872, 21.056], [7.556, 7.496, 17.813], [5.362, 2.073, 15.147], [6.026, 4.657, 15.27], [8.83, 6.795, 13.013], [6.366, 1.97, 12.586], [3.662, 10.449, 17.09], [6.549, 0.011, 12.476], [5.207, 8.381, 14.477], [9.14, 3.295, 19.249]]}, "structure_after_r2SCAN": {"cell_angstrom": [10.5, 10.5, 28.0], "elements": "Si O O Si Si O O O O Si O O O Si O Si O Si O O O O Si O Si Si Si Si O O Si O O O Si Si Si Si O O O O Si O O O Si O O O O O O O O Si O O O O O O O O O Si O Si O Si O Si O O O Hf O O Hf O Hf Hf Hf O O Hf Hf O Hf O O O Hf O Hf O O O O O Hf Hf O O Hf O Hf O O O O O O Hf Hf O O Hf O O O O O Hf O Hf O O O Hf O Hf O O O Hf Hf O O Hf O O O O Hg Hg O O O Hg Hg O", "tags": "01111010111010101101110001110011001101001000010100111111110111100010000121221121212121122221121111212221221111211112212212112222221221121211212111111111", "positions_angstrom": [[6.169, 8.598, 8.508], [1.037, 9.813, 11.596], [9.835, 3.132, 9.812], [10.088, 9.836, 10.867], [3.351, 6.544, 15.616], [3.147, 6.063, 6.749], [5.064, 6.283, 11.181], [7.966, 6.501, 6.005], [5.137, 8.268, 9.714], [8.106, 7.97, 12.105], [1.768, 1.223, 14.238], [3.481, 0.656, 8.168], [4.407, 6.428, 14.436], [1.668, 5.991, 7.439], [6.715, 3.944, 10.576], [1.436, 3.488, 6.14], [2.308, 8.964, 13.798], [1.797, 8.536, 12.336], [7.749, 8.847, 8.699], [2.325, 3.687, 13.93], [4.941, 1.33, 10.186], [6.408, 4.578, 12.802], [9.06, 3.06, 6.485], [9.16, 4.525, 7.13], [2.323, 1.757, 8.356], [10.087, 3.505, 11.386], [5.537, 4.79, 11.397], [7.188, 3.298, 12.039], [2.502, 4.258, 5.126], [5.231, 5.897, 5.349], [8.832, 7.864, 9.364], [0.734, 2.62, 12.083], [0.892, 1.212, 8.878], [1.892, 6.64, 8.919], [4.054, 7.299, 10.426], [1.99, 2.348, 13.099], [6.396, 6.218, 6.492], [10.217, 6.085, 12.818], [6.425, 4.864, 7.43], [9.197, 1.808, 7.519], [10.376, 5.186, 14.137], [5.918, 7.503, 7.348], [6.14, 3.351, 6.853], [2.119, 2.193, 6.804], [5.834, 2.175, 7.922], [2.858, 2.762, 9.503], [3.899, 4.96, 5.776], [3.07, 8.118, 11.388], [10.445, 3.09, 5.545], [4.702, 3.563, 6.104], [0.779, 7.281, 12.49], [3.124, 1.748, 12.073], [8.748, 3.115, 12.226], [10.292, 5.101, 11.513], [3.222, 6.254, 9.408], [3.819, 2.396, 10.776], [4.247, 3.86, 11.279], [9.366, 0.621, 10.136], [7.493, 2.953, 5.97], [6.65, 8.546, 12.519], [8.076, 7.251, 10.646], [10.162, 8.682, 9.728], [3.826, 2.823, 17.926], [9.209, 6.753, 8.336], [0.376, 6.528, 6.518], [5.028, 0.92, 8.587], [9.013, 9.338, 11.991], [9.854, 1.72, 9.001], [5.696, 10.062, 8.087], [9.309, 6.097, 6.888], [1.32, 4.409, 7.499], [7.677, 8.051, 16.135], [7.291, 10.313, 21.006], [5.417, 9.271, 19.132], [2.037, 2.577, 22.772], [5.541, 3.949, 21.296], [9.187, 7.97, 15.581], [0.712, 3.091, 16.571], [3.793, 6.532, 22.399], [2.258, 9.283, 19.214], [2.041, 3.947, 21.299], [2.692, 10.333, 15.221], [9.04, 9.199, 21.299], [4.603, 10.593, 14.476], [5.543, 5.387, 22.823], [7.254, 2.943, 18.62], [0.48, 7.686, 16.165], [7.289, 7.787, 20.815], [0.293, 6.534, 22.399], [0.288, 7.786, 20.815], [9.04, 7.828, 22.772], [5.67, 4.036, 19.269], [0.4, 10.03, 18.389], [5.542, 10.637, 22.822], [0.416, 6.194, 18.978], [1.06, 9.659, 16.423], [8.988, 9.524, 19.218], [7.35, 4.614, 17.482], [2.038, 7.827, 22.774], [1.69, 1.195, 18.83], [2.04, 9.198, 21.3], [7.292, 6.534, 22.398], [3.785, 7.786, 20.816], [0.228, 7.992, 18.106], [0.291, 1.284, 22.397], [0.291, 10.312, 21.009], [0.334, 2.652, 18.428], [1.833, 6.61, 15.039], [0.376, 5.762, 17.015], [2.499, 6.499, 18.884], [0.287, 2.535, 20.813], [6.725, 7.098, 15.292], [1.773, 4.139, 19.175], [1.258, 4.539, 15.418], [3.69, 1.082, 18.681], [9.041, 10.637, 22.822], [3.784, 2.535, 20.813], [7.149, 6.056, 18.82], [0.292, 5.063, 21.009], [2.041, 10.636, 22.823], [3.471, 7.865, 16.568], [5.538, 2.579, 22.768], [9.703, 1.094, 17.942], [3.76, 8.031, 18.586], [2.043, 5.386, 22.824], [3.791, 1.285, 22.397], [9.038, 2.579, 22.768], [3.791, 5.062, 21.009], [5.538, 7.828, 22.77], [9.041, 3.949, 21.297], [9.011, 6.114, 19.425], [7.292, 1.285, 22.395], [3.79, 10.311, 21.009], [6.424, 1.197, 18.265], [7.27, 9.635, 16.331], [5.54, 9.199, 21.298], [3.698, 4.759, 18.488], [7.286, 2.538, 20.812], [5.06, 6.416, 18.57], [7.226, 9.845, 18.323], [9.042, 5.387, 22.822], [3.238, 5.142, 16.501], [7.292, 5.064, 21.007], [7.501, 7.693, 17.746], [5.339, 2.211, 15.113], [5.982, 4.834, 15.227], [8.777, 6.836, 13.016], [6.374, 2.018, 12.553], [3.626, 10.605, 17.056], [6.522, 0.062, 12.402], [5.196, 8.536, 14.476], [9.1, 3.489, 19.194]]}, "run_times": ["melt and quench of 2 cells with the learned potential PET-MAD, 64 runs (152 atoms): 1,968 to 5,319 s each on 4 vCPUs (AMD EPYC, Intel Xeon).", "r²SCAN relaxation, 122 runs (152 atoms): 125 to 1,780 s each on 16 vCPUs (AMD EPYC, Intel Xeon).", "HSE06 single point, 4 runs (152 atoms): 335 to 426 s each on 16 vCPUs (AMD EPYC)."]}